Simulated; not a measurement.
{"formula": "RhBi", "space_group": "P6_3/mmc", "property": "phonon-limited electrical resistivity", "method": {"name": "Harmonic phonons and their coupling to the electrons by linear response in PBEsol, with spin–orbit coupling, and then the Boltzmann equation, whose result our own script scales to the converged plasma energy", "program": "dft", "known_error": "In our tests on 16 heavy metals it gave 0.6 to 1.3 times the measured resistivities, and typically 0.85 times."}, "notes": ["The mesh of phonons stands for a supercell 16 Å wide. The electrons' smearing of 0.4 eV, with which the phonons were calculated, can hide a weak charge-density wave. For the sums over the Fermi surface, the phonons and their coupling were interpolated onto a much denser mesh.", "The resistivity that is given without an axis is the inverse of the conductivity's mean over directions, the mean free path is a mean too, and the plasma energy a root mean square.", "The wire is a square one along the best of three directions at right angles, whose walls scatter every electron diffusely. Wires in other directions may differ: in our two tests on cubic metals, they gave up to 7% more in NiAl, and about twice as much in ReO₃.", "In our tests on 19 superconductors, which were without spin–orbit coupling, λ in PBEsol missed the value inferred from experiment by a factor of 1.4 on average.", "It's in PBEsol since the DFT code's linear response in r²SCAN doesn't take spin–orbit coupling."], "caution": "Some of these results are doubtful; see the notes after them.", "structure": {"cell": {"a": 4.13, "c": 5.691}, "sites": [["Rh", "2a", 0, 0, 0], ["Bi", "2c", "1/3", "2/3", 0.25]], "relaxed_in": "r²SCAN", "starting_structure": "a measured one from the Crystallography Open Database"}, "values": {"resistivity_300K_microohm_cm": 32, "resistivity_by_axis_300K_microohm_cm": {"a": 28, "c": 43}, "resistivity_rise_300K_percent_per_K": 0.34, "resistivity_77K_microohm_cm": 6.8, "resistivity_of_8nm_wire_along_best_of_three_axes_300K_microohm_cm": 39, "current_weighted_mean_free_path_300K_nm": 3.5, "drude_lifetime_300K_fs": 4.8, "electronic_thermal_conductivity_by_wiedemann_franz_300K_W_per_m_K": 23, "plasma_energy_eV": 5.7, "plasma_energy_by_axis_eV": {"a": 6.0, "c": 5.0}, "root_mean_square_fermi_speed_1e6_m_per_s": 0.61, "states_of_both_spins_at_fermi_level_per_eV_per_atom": 0.68, "electron_phonon_coupling_lambda": 0.9, "transport_electron_phonon_coupling": 0.91, "phonon_energy_below_which_half_of_the_transport_coupling_lies_meV": 7.5, "phonon_energy_below_which_half_of_the_resistivity_at_77K_lies_meV": 6.7}, "ground_state": {"method": "r²SCAN", "program": "dft", "energy_above_hull_meV_per_atom": 0, "magnetic_order": "none"}, "notes_on_the_results": {"notes": ["A separate calculation in r²SCAN, without spin–orbit coupling, found an imaginary harmonic phonon, of 1.0i meV. That instability is slight enough to be an error of the meshes or the functional, but it makes these values less sure.", "The values aren't for the structure given, but for the one to which it relaxes again in PBEsol without spin–orbit coupling, where its volume is 1.9% smaller.", "The density of states is averaged over much less than 0.1 eV, and a mean over that range differs from it.", "In μΩ cm, the resistivity is 1207 times the transport coupling, λ_tr, over the square of the plasma energy in eV, times 0.98 for how fully 300 K excites the phonons, and times 0.95 for the rest: the current favours the states that scatter least, and the bands change within kT of the Fermi level. The rise with temperature and the value at 77 K are by Ziman's formula, which at 77 K lay 10 to 80% above the full Boltzmann equation in our tests.", "The mean free path isn't scaled to the converged plasma energy, and its convergence with the mesh for the Fermi surface wasn't checked. With an eighth of the points on the mesh for the Fermi surface, the resistivity comes out 2% higher, and changes by up to 3% along single directions, and the wire's differs by 5%. The full mesh's density of states is within 3% of the converged one. There were 2 runs, in which the phonons' mesh, the k-points and the Fermi surface's mesh stood for supercells of the following widths. At 11, 34 and 90 Å, some phonons came out imaginary between the calculated wavevectors, and λ was 0.90. The run at 16, 33 and 99 Å gave this result. Since another run had very soft or imaginary phonons, the crystal may be nearly unstable, and the result is rougher than usual. At q = (0.5, 0, 0.5) in the reciprocal axes of the cell that is given, where a distortion would double the primitive cell, the phonons are merely interpolated, so an instability there could be missed."]}, "run_times": {"this_property": ["PBEsol single point (4 atoms, 144 k-points): 5 s on 4 vCPUs (AMD EPYC).", "PBEsol relaxation, 2 runs (4 atoms): 9 s (567 k-points, 5 steps) and 20 s (3,072 k-points, 4 steps) on 4 vCPUs (AMD EPYC).", "PBEsol+SOC DFPT electron–phonon coupling with its ground state, Boltzmann resistivity and Eliashberg equations, 2 runs (4 atoms): 42 min (486 k-points, 18-point q-mesh, 9,216-point fine k- and q-mesh) and 81 min (384 k-points, 48-point q-mesh, 10,368-point fine k- and q-mesh) on 60 vCPUs (Intel Xeon).", "Together these used 124 vCPU-hours."]}}